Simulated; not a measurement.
{"material": "amorphous Co₇₃Nb₁₆Fe₆Si₅", "nominal_atomic_percent": {"Co": 73.0, "Fe": 6.0, "Nb": 16.0, "Si": 5.0}, "how_its_cells_were_made": "The learned potential PET-OMat-S 1.0 cooled 4 melts of about 100 atoms (starting temperature 1800 to 2300 K) at 20 to 25 K/ps, with its pressure corrected to DFT's, to 45% of their starting temperature, and then to 300 K in a few ps. VASP, in r²SCAN at one k-point, with collinear spin from a ferromagnetic start, then relaxed each glass's atoms and volume at 0 K. So fast a quench leaves more disorder than a real glass has, and the composition may really crystallise or unmix.", "cell": "Number 3 of 4. One cell's values scatter about the glass's.", "atoms_in_the_cell": {"Co": 72, "Fe": 6, "Nb": 16, "Si": 5}, "structure": {"method": "A learned potential's quench, relaxed in r²SCAN by VASP.", "cubic_cell_side_angstrom": 10.618, "positions_angstrom": {"Co": [[5.83, 5.31, 7.81], [9.31, 4.96, 6.4], [4.33, 5.13, 9.63], [7.73, 3.8, 7.83], [9.59, 4.79, 1.57], [4.13, 6.74, 7.72], [6.98, 1.6, 7.3], [7.63, 7.73, 4.1], [5.39, 2.01, 2.78], [6.89, 10.03, 8.34], [8.49, 8.38, 8.01], [2.22, 4.49, 4.83], [9.08, 0.16, 7.99], [0.01, 6.92, 7.64], [10.17, 1.01, 5.88], [1.23, 10.52, 4.69], [7.53, 0.9, 3.16], [3.11, 9.32, 3.69], [4.67, 9.05, 8.23], [3.58, 0.92, 4.26], [4.85, 6.47, 1.43], [0.01, 8.95, 0.83], [5.37, 1.01, 8.9], [9.36, 0.92, 1.38], [3.91, 0.23, 1.93], [3.85, 7.57, 10.01], [0.98, 0.27, 7.74], [7.89, 1.61, 9.67], [1.51, 8.31, 5.43], [4.62, 5.55, 5.33], [3.13, 0.46, 8.43], [2.77, 5.92, 0.8], [6.11, 3.36, 9.51], [10.5, 8.96, 9.05], [3.15, 2.45, 2.29], [10.61, 3.56, 5.05], [1.4, 2.98, 8.99], [5.5, 6.99, 3.71], [5.38, 4.14, 1.08], [2.66, 1.32, 0.02], [3.05, 10.23, 6.15], [4.04, 3.13, 4.71], [0.86, 2.58, 1.15], [2.19, 5.63, 8.81], [9.84, 8.96, 4.53], [2.94, 3.7, 0.4], [0.86, 8.51, 3.06], [8.81, 4.79, 3.84], [10.08, 4.94, 8.8], [6.38, 6.03, 10.21], [0.71, 6.57, 1.69], [4.39, 1.74, 6.77], [5.39, 10.3, 6.43], [4.03, 8.16, 5.61], [4.7, 8.68, 1.8], [4.93, 1.92, 0.41], [7.19, 5.41, 5.6], [2.48, 8.36, 1.32], [5.97, 1.54, 4.97], [1.46, 2.24, 3.84], [1.2, 7.28, 10.07], [9.67, 2.99, 10.37], [6.14, 4.11, 3.81], [9.35, 7.07, 2.63], [3.96, 4.68, 2.86], [9.85, 2.8, 2.91], [6.86, 8.04, 1.27], [3.51, 4.27, 7.12], [4.31, 9.93, 10.38], [1.99, 9.69, 10.11], [8.82, 7.29, 5.99], [8.46, 9.65, 10.26]], "Fe": [[0.77, 4.77, 0.05], [3.78, 2.82, 8.9], [1.0, 4.57, 7.01], [5.8, 3.55, 6.34], [1.42, 4.44, 2.6], [8.03, 6.15, 8.16]], "Nb": [[8.63, 9.38, 2.38], [9.87, 2.54, 7.7], [7.57, 2.83, 1.58], [8.17, 2.68, 5.07], [1.32, 0.22, 2.13], [9.11, 7.08, 10.52], [6.29, 7.71, 6.45], [7.25, 5.71, 2.06], [1.98, 2.14, 6.35], [7.93, 10.16, 5.69], [0.19, 6.27, 4.67], [6.53, 0.09, 0.88], [5.77, 9.73, 3.85], [0.03, 0.69, 10.0], [2.85, 6.81, 3.5], [2.16, 8.44, 7.89]], "Si": [[2.48, 6.36, 6.2], [6.56, 8.15, 9.57], [10.37, 9.22, 6.71], [9.74, 0.67, 3.75], [8.11, 4.59, 10.19]]}}, "density": {"method": "The volume that VASP's r²SCAN gave after the learned potential's quench.", "known_error": "Against 31 measured amorphous metals it was 3% high on average, and its root-mean-square error in a change was 9%.", "g_per_cm3": 8.61}}